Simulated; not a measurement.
{"formula": "MgCu4Au", "space_group": "F-43m", "property": "Mössbauer parameters", "of": {"nucleus": "197Au"}, "method": {"name": "r²SCAN", "program": "dft", "known_error": "In our tests on ten salts, and no alloy, its splittings missed the measured ones by 0.4 mm/s on average, and by as much where they were small."}, "notes": ["The parameters are for atoms at rest. They are calculated with harder PAW data than usual. Velocities are for the γ ray of 77.3 keV.", "The values leave out spin–orbit coupling."], "structure": {"cell": {"a": 6.879}, "sites": [["Mg", "4a", 0, 0, 0], ["Cu", "16e", 0.625, 0.625, 0.625], ["Au", "4c", 0.25, 0.25, 0.25]], "relaxed_in": "r²SCAN", "starting_structure": "a calculated one from the Alexandria database"}, "values": {"sites": {"Au": {"isomer_shift_mm_per_s": null, "quadrupole_splitting_mm_per_s": 0}}}, "ground_state": {"method": "r²SCAN", "program": "dft", "energy_above_hull_meV_per_atom": 65, "magnetic_order": "none"}, "notes_on_the_results": {"notes": ["At Au the isomer shift comes out as +1.80 mm/s.", "By Löwdin's projections, Au's d orbitals hold 9.78 electrons. These counts move charge from anions to cations, so they compare only between sites with like neighbours, and to about 0.03 electron.", "The isomer shift is against a source in Pt, from the density at the nucleus by a straight line that is fitted to the measured shifts of 12 sites. It misses those by nearly a fifth of their range, so the shift isn't given as a value."]}, "run_times": {"this_property": ["r²SCAN single point with electric field gradients, 2 runs (6 atoms, 800 eV cutoff): 27 s (13×13×13 k-mesh) and 66 s (17×17×17 k-mesh) on 4 vCPUs (AMD EPYC).", "r²SCAN single point (6 atoms, 10×10×10 k-mesh): 12 s on 4 vCPUs (AMD EPYC).", "Together these used 7.0 vCPU-minutes."]}}